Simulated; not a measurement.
{"formula": "Sc2AgSe", "space_group": "Cmcm", "property": "relaxed structure and formation energy", "method": {"name": "r²SCAN", "program": "dft", "known_error": "On compounds other than oxides and halides in our tests, it missed measured formation enthalpies by 0.06 eV per atom and volumes by 1.6% on average. Its competing phases and elements may have used any of our builds. Put on one zero, their energies agreed within 0.13 meV per atom in nine of ten, but about one magnetic run in fifty ended in another state."}, "notes": ["A learned potential took the relaxation's first steps, and DFT finished it. No distortion of lower symmetry was looked for, except any that an order of spins or orbitals brings, so the crystal may be unstable against one.", "The hull is built from a list of measured and predicted phases of these elements, in the same method. Most of those were relaxed by a learned potential and then loosely by DFT, which in a few left the potential's cell as it was.", "In our tests the cohesive energies of 22 transition metals missed by 0.4 eV per atom on average, and a compound carries its elements' errors in proportion.", "The states at the Fermi level are averaged over about 0.1 eV.", "A label such as Sc1 counts that element's sites, in the structure's order.", "The formation energy is relative to hcp Sc (ferromagnetic in r²SCAN, unlike the real metal; the moments lower that metal by about 40 meV per Sc atom), fcc Ag and trigonal Se.", "Our list of phases has no other structure of this formula, so none was compared."], "structure": {"cell": {"a": 3.805, "b": 21.878, "c": 3.97}, "sites": [["Sc", "4c", 0, 0.0701, 0.25], ["Sc", "4c", 0, 0.3182, 0.25], ["Ag", "4c", 0, 0.4553, 0.25], ["Se", "4c", 0, 0.193, 0.25]], "relaxed_in": "r²SCAN", "before_relaxation": {"source": "a guess, made by putting other elements into a known structure and scaling its cell", "space_group": "Cmcm", "cell": {"a": 3.848, "b": 21.891, "c": 3.964}, "sites": [["Sc", "4c", 0, 0.0655, 0.25], ["Sc", "4c", 0, 0.3237, 0.25], ["Ag", "4c", 0, 0.4601, 0.25], ["Se", "4c", 0, 0.1929, 0.25]]}}, "values": {"formation_energy_eV_per_atom": -1.014, "energy_above_hull_meV_per_atom": 37, "cohesive_energy_eV_per_atom": 4.38, "band_gap_eV": 0.0, "states_at_fermi_level_per_eV_per_atom": 0.52, "unenhanced_sommerfeld_coefficient_mJ_per_K2_per_mol_of_atoms": 1.23, "density_g_per_cm3": 5.56, "volume_Å3_per_atom": 20.66, "magnetic_order": "none", "dimensions_of_bonding": 3, "is_polar": false, "nearest_neighbours_Å": {"Sc–Se": 2.69, "Ag–Ag": 2.79}, "neighbours": {"Sc1": "1 Se at 2.69 Å, 6 Ag (4 at 2.81 and 2 at 3.15 Å) and 6 Sc (2 at 3.65 and 4 at 3.68 Å)", "Sc2": "5 Se (1 at 2.74 and 4 at 2.76 Å), 1 Ag at 3.00 Å and 4 Sc at 3.68 Å", "Ag": "2 Ag at 2.79 Å and 7 Sc (4 at 2.81, 1 at 3.00 and 2 at 3.15 Å)", "Se": "6 Sc (1 at 2.69, 1 at 2.74 and 4 at 2.76 Å) [SeSc₆ octahedron, angles 85 to 95°]"}, "lowest_mixture_of_other_formulas": [{"formula": "ScAg", "space_group": "Pm-3m", "share_of_atoms": 0.5, "formation_energy_eV_per_atom": -0.266, "structure_is_from": "the Materials Project"}, {"formula": "ScSe", "space_group": "P6_3/mmc", "share_of_atoms": 0.5, "formation_energy_eV_per_atom": -1.836, "structure_is_by_analogy": true}], "energy_above_that_mixture_meV_per_atom": 37}, "notes_on_the_results": {"notes": ["Through its 1 Se, Sc1 shares corners with 5 Sc (Sc–Se–Sc 85 to 180°). Through its 5 Se, Sc2 shares edges with 8 Sc, and corners with 9 Sc (Sc–Se–Sc 85 to 180°). That count leaves out Ag.", "The ScSe in the mixture lies 33 meV per atom below a measured form, which is in space group Fm-3m (COD 1537916).", "No lower state came from starting with parallel or opposed spins. The first, coarse run had moments, which died in the relaxation."]}, "run_times": {"relaxation_and_ground_state": ["The learned potential PET-MAD, first guess at the structure, which DFT may not use (8 atoms): 12 s on 4 vCPUs (AMD EPYC).", "r²SCAN single point, 11 runs (8 atoms): from 8 s (243 k-points, light settings) to 28 s (243 k-points, spin-polarised, light settings) on 4 vCPUs, summing to 2.9 min.", "r²SCAN single point, 3 runs (16 atoms, spin-polarised, light settings): from 15 s (100 k-points) to 24 s (120 k-points) on 16 vCPUs (AMD EPYC), summing to 60 s.", "r²SCAN relaxation, 2 runs (8 atoms, 240 k-points, spin-polarised, 5 steps): 14 to 16 s each on 16 vCPUs (AMD EPYC).", "r²SCAN single point with band energies (8 atoms, 280 k-points, bands at 270 k-points): 14 s on 16 vCPUs (AMD EPYC).", "Together these used 40 vCPU-minutes."]}}